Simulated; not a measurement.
{"material": "amorphous Hf₅₂Al₃₅Ti₁₃ oxide", "family": "amorphous high-κ oxides", "design": {"base": "Hf", "second": "Ti", "second_percent": 13, "third": "Al", "third_percent": 35, "fourth": null, "fourth_percent": 0, "nitrogen": 0}, "nominal_atomic_percent": {"Al": 12.39, "Hf": 18.41, "O": 64.6, "Ti": 4.6}, "method": "One cell of this glass, which learned potentials quenched from the melt and DFT then relaxed. One cell's values scatter about the glass's. Springs kept the hot anions from pairing. So fast a quench leaves more disorder than a real glass has, and the composition may really crystallise or unmix. VASP then calculated the cells in r²SCAN+rVV10 at one k-point, without spin. A cell counts as relaxed if no force is over 0.15 eV/Å. A learned potential proposes how the ions follow a strain or a field, and directions in which it slides are pinned. That can leave one cell's modulus a fifth too high. The moduli are Voigt's averages, an upper bound. Neighbours are counted within 1.32 times the cation's usual distance to its three nearest anions, and their means are over the cations. The mean bond length averages each kind of bond's median. The formation energy is from the elements' crystals and molecules, whose runs had their own cutoff and k-meshes, with no correction. The electrons' responses are plain r²SCAN's. The spectrum is of independent electrons on a finer mesh, with the empty bands raised by HSE06's shift. Tauc's line is fitted where α is 30,000 to 200,000 per cm, and no gap is given where it ends well below the cells' lowest transitions. The index is at 633 nm, from ε∞ in a finite field, with that spectrum's dispersion.", "check_against_measurements": {"summary": "Against measurements on dense films and bulk glasses of oxides and oxynitrides, this method's mean error, and its root-mean-square error in a change, were: density 1% low and 5% (45 cases); Young's modulus 18% low and 21% (29 cases); index 1% high and 3% (34 cases); dielectric constant κ 3% low and 37% (76 cases); Tauc gap 13% low and 23% (31 cases, and 1 with no value). Over amorphous materials of all sorts, they were 1% high and 2% for 50 bond lengths, and 1% high and 13% for 53 coordination numbers. No formation energy or thermal conductivity was compared.", "properties": {"density": {"bar": "met", "least_change_taken_as_resolved": "12%"}, "Young's modulus": {"bar": "missed, with an error in a change of 21% (23% among films), against a bar of 11% and 64% for predicting no change", "least_change_taken_as_resolved": "26%"}, "refractive index": {"bar": "missed, with an error in a change of 4.1% among films, against a bar of 3.5% and 19% for predicting no change", "least_change_taken_as_resolved": "7%"}, "dielectric constant κ": {"bar": "missed, with an error in a change of 37% (45% among films), against a bar of 15% and 90% for predicting no change", "least_change_taken_as_resolved": "57%"}, "Tauc gap": {"bar": "missed, with an error in a change of 23%, against a bar of 9% and 39% for predicting no change", "least_change_taken_as_resolved": "26%"}, "mean bond length": {"bar": "missed, with an error in a change of 2.7% among films, against a bar of 2% and 22% for predicting no change", "least_change_taken_as_resolved": "4%"}, "mean coordination number": {"bar": "missed, with an error in a change of 13% (15% among films), against a bar of 10% and 69% for predicting no change", "least_change_taken_as_resolved": "17%"}}}, "atoms_in_the_cell": {"Al": 12, "Hf": 18, "O": 62, "Ti": 4}, "density_g_per_cm3": 7.176, "youngs_modulus_gpa": 166.343, "mean_coordination": 5.794, "mean_bond_length_angstrom": 2.014, "formation_energy_ev_per_atom": -3.512, "bulk_modulus_gpa": 147.441, "shear_modulus_gpa": 63.395, "failures": [], "structure_from_the_learned_potential": {"cubic_cell_side_angstrom": 10.31, "positions_angstrom": {"Al": [[5.869, 1.517, 1.936], [4.572, 2.772, 7.538], [9.724, 3.751, 4.384], [6.358, 3.023, 4.392], [7.209, 7.906, 1.528], [0.745, 8.234, 0.992], [1.704, 5.672, 1.103], [6.382, 0.55, 9.411], [2.114, 4.283, 7.751], [6.389, 8.334, 6.323], [9.349, 8.209, 3.444], [9.28, 5.633, 1.807]], "Hf": [[2.091, 2.543, 0.001], [8.965, 0.426, 0.667], [4.24, 7.563, 3.365], [8.605, 8.327, 8.823], [9.382, 4.656, 9.064], [0.052, 1.742, 7.908], [1.06, 0.844, 2.953], [3.868, 3.871, 2.583], [8.494, 0.769, 4.581], [5.012, 7.458, 9.638], [5.184, 0.456, 5.138], [2.453, 2.56, 5.204], [3.636, 10.231, 8.063], [6.881, 5.91, 3.753], [9.582, 6.614, 6.272], [0.984, 9.547, 5.999], [4.784, 5.708, 6.526], [1.887, 7.349, 8.231]], "O": [[7.973, 7.876, 6.977], [3.74, 1.385, 6.464], [8.48, 7.074, 4.478], [2.238, 6.508, 2.652], [2.015, 0.519, 4.714], [6.605, 3.965, 2.866], [3.543, 3.973, 6.39], [5.791, 4.172, 7.75], [1.523, 0.385, 7.694], [0.133, 1.471, 10.075], [0.245, 5.105, 5.172], [3.205, 3.137, 8.708], [3.248, 5.877, 8.051], [5.417, 5.658, 0.124], [6.178, 2.213, 6.068], [2.372, 4.209, 3.934], [7.594, 6.15, 1.68], [4.222, 9.334, 4.226], [10.128, 7.222, 2.166], [6.343, 4.635, 5.319], [5.739, 7.075, 5.205], [3.277, 6.489, 5.16], [4.437, 2.495, 4.051], [3.193, 8.511, 9.261], [7.098, 9.78, 5.201], [4.127, 7.982, 1.311], [6.181, 7.746, 2.897], [1.523, 7.017, 10.308], [9.395, 1.174, 2.483], [5.285, 1.494, 8.513], [0.753, 5.668, 7.649], [8.033, 0.016, 8.998], [2.623, 8.665, 6.83], [7.026, 1.082, 0.695], [10.015, 9.688, 4.157], [6.633, 1.37, 3.562], [5.125, 9.64, 9.703], [8.452, 5.11, 7.11], [0.809, 3.566, 9.007], [8.947, 4.754, 3.233], [1.723, 9.516, 1.736], [4.59, 0.343, 1.892], [9.93, 9.07, 10.265], [8.314, 2.856, 5.05], [9.622, 0.629, 6.33], [2.276, 2.083, 2.011], [2.798, 4.355, 0.893], [5.552, 7.18, 7.73], [7.91, 4.046, 0.024], [5.164, 2.978, 1.17], [0.741, 7.582, 5.035], [4.8, 5.566, 3.066], [0.067, 8.202, 7.514], [2.934, 0.754, 9.918], [6.955, 8.04, 10.129], [0.155, 4.857, 0.833], [8.577, 2.808, 8.044], [0.53, 2.424, 4.186], [9.085, 6.539, 9.466], [8.36, 9.081, 2.141], [1.193, 2.965, 6.718], [5.253, 9.621, 6.846]], "Ti": [[3.594, 9.734, 0.806], [7.323, 3.584, 6.896], [1.753, 6.01, 4.375], [6.458, 4.466, 0.943]]}}, "structure_relaxed_by_dft": {"cubic_cell_side_angstrom": 10.299, "positions_angstrom": {"Al": [[5.86, 1.529, 1.948], [4.566, 2.769, 7.52], [9.719, 3.747, 4.409], [6.337, 3.025, 4.382], [7.252, 7.907, 1.551], [0.736, 8.235, 0.982], [1.707, 5.684, 1.078], [6.381, 0.567, 9.406], [2.096, 4.267, 7.74], [6.366, 8.32, 6.31], [9.455, 8.159, 3.507], [9.283, 5.608, 1.796]], "Hf": [[2.086, 2.538, 10.294], [8.949, 0.416, 0.691], [4.244, 7.531, 3.358], [8.595, 8.329, 8.81], [9.375, 4.651, 9.048], [0.039, 1.721, 7.919], [1.059, 0.853, 2.956], [3.812, 3.865, 2.562], [8.474, 0.758, 4.574], [5.032, 7.466, 9.649], [5.162, 0.449, 5.121], [2.44, 2.559, 5.204], [3.636, 10.227, 8.055], [6.889, 5.897, 3.742], [9.548, 6.604, 6.275], [0.982, 9.557, 5.987], [4.772, 5.699, 6.517], [1.89, 7.34, 8.212]], "O": [[7.947, 7.863, 6.972], [3.729, 1.385, 6.456], [8.462, 7.064, 4.484], [2.269, 6.482, 2.631], [2.031, 0.525, 4.706], [6.672, 3.94, 2.862], [3.536, 3.961, 6.374], [5.776, 4.17, 7.739], [1.523, 0.384, 7.69], [0.143, 1.457, 10.08], [0.256, 5.096, 5.207], [3.193, 3.122, 8.688], [3.223, 5.85, 8.022], [5.419, 5.664, 0.136], [6.149, 2.214, 6.059], [2.343, 4.209, 3.932], [7.609, 6.145, 1.682], [4.208, 9.308, 4.201], [10.144, 7.191, 2.152], [6.327, 4.631, 5.306], [5.709, 7.062, 5.187], [3.248, 6.474, 5.151], [4.431, 2.506, 4.036], [3.213, 8.498, 9.228], [7.075, 9.759, 5.199], [4.115, 7.973, 1.302], [6.181, 7.729, 2.88], [1.523, 7.03, 10.28], [9.383, 1.19, 2.49], [5.274, 1.491, 8.498], [0.729, 5.654, 7.666], [8.032, 0.037, 8.987], [2.604, 8.648, 6.802], [7.013, 1.079, 0.712], [10.021, 9.715, 4.16], [6.616, 1.362, 3.571], [5.125, 9.645, 9.701], [8.421, 5.106, 7.093], [0.797, 3.537, 8.991], [8.986, 4.762, 3.244], [1.696, 9.518, 1.738], [4.577, 0.359, 1.898], [9.921, 9.063, 10.234], [8.301, 2.848, 5.054], [9.605, 0.623, 6.331], [2.284, 2.108, 2.02], [2.789, 4.361, 0.86], [5.533, 7.168, 7.723], [7.909, 4.044, 0.041], [5.151, 2.987, 1.194], [0.675, 7.6, 4.937], [4.82, 5.525, 3.054], [0.065, 8.183, 7.484], [2.927, 0.744, 9.913], [6.963, 8.062, 10.143], [0.161, 4.854, 0.793], [8.564, 2.819, 8.042], [0.53, 2.421, 4.195], [9.048, 6.534, 9.444], [8.423, 9.062, 2.171], [1.178, 2.951, 6.712], [5.229, 9.604, 6.832]], "Ti": [[3.592, 9.73, 0.811], [7.307, 3.567, 6.882], [1.731, 5.998, 4.351], [6.453, 4.464, 0.959]]}}, "run_times": ["melt and quench on the learned potential PET-MAD-S 1.6 (with VASP's single points, to correct its pressure), 6 runs (96 to 99 atoms): 5,715 to 6,607 s each on 4 vCPUs (AMD EPYC, Intel Xeon).", "r²SCAN+rVV10 relaxation in VASP, 6 runs (96 to 99 atoms): 305 to 5,343 s each on 16 vCPUs (AMD EPYC, Intel Xeon).", "r²SCAN response to a field in VASP, 4 runs (96 to 99 atoms): 705 to 1,141 s each on 16 vCPUs (AMD EPYC, Intel Xeon).", "r²SCAN+rVV10 force constants in VASP, 4 runs (96 to 99 atoms): 689 to 1,286 s each on 16 vCPUs (AMD EPYC, Intel Xeon).", "r²SCAN+rVV10 elastic constants in VASP, 6 runs (96 to 99 atoms): 927 to 1,545 s each on 16 vCPUs (AMD EPYC, Intel Xeon).", "HSE06 levels in VASP, 4 runs (96 to 99 atoms): 115 to 273 s each on 16 vCPUs (AMD EPYC, Intel Xeon).", "r²SCAN optical spectrum in VASP, 4 runs (96 to 99 atoms): 536 to 832 s each on 16 vCPUs (AMD EPYC, Intel Xeon)."]}